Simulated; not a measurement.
{"formula": "TlYBeF6", "space_group": "P2_1/m", "property": "electric field gradients and quadrupole couplings", "method": {"name": "r²SCAN", "program": "dft", "known_error": "In our tests on 74 crystals, 83 quadrupole couplings of various elements lay typically 10% from the measured ones, and within 25% four times in five, though small ones can be far off."}, "notes": ["The gradients are for atoms at rest. Vzz is the tensor's principal value of largest size. A coupling is the size of eQVzz/h, for the isotope's tabulated quadrupole moment Q (Stone, IAEA, INDC(NDS)-0833, 2021). A site's number counts its element's sites in the structure's order.", "Spin–orbit coupling is left out, which can move the gradients at and beside Tl. In our tests it moved some heavy elements' by next to nothing, and Bi's in Bi₂Se₃ by over half.", "We haven't compared a gradient at Tl with measurement, so the known error doesn't cover it.", "The remaining notes are on the crystal's structure and ground state.", "The gap of a halide in r²SCAN is typically 25 to 35% too narrow, by our tests.", "With spin–orbit coupling a gap in r²SCAN is usually too narrow, so it needn't be nearer the real one than the gap without."], "values": {"sites": {"Tl": {"Vzz_1e21_V_per_m2": 2.64, "asymmetry": 0.64}, "Y": {"Vzz_1e21_V_per_m2": 3.58, "asymmetry": 0.64}, "Be": {"Vzz_1e21_V_per_m2": -0.07, "asymmetry": 0.74, "Vzz_axis": "towards a neighbouring F", "isotope": "9Be", "quadrupole_coupling_size_MHz": 0.089, "highest_NQR_line_MHz": 0.049}, "F1": {"Vzz_1e21_V_per_m2": 8.01, "asymmetry": 0.13}, "F2": {"Vzz_1e21_V_per_m2": 6.66, "asymmetry": 0.1}, "F3": {"Vzz_1e21_V_per_m2": 7.48, "asymmetry": 0.28}, "F4": {"Vzz_1e21_V_per_m2": 2.06, "asymmetry": 0.17}}}, "structure": {"cell": {"a": 6.454, "b": 5.846, "c": 7.205, "beta": 113.86}, "sites": [["Tl", "2e", 0.0796, 0.25, 0.206], ["Y", "2e", 0.3911, 0.25, 0.8174], ["Be", "2e", 0.7688, 0.25, 0.5357], ["F", "2e", 0.5763, 0.25, 0.6089], ["F", "2e", 0.999, 0.25, 0.7256], ["F", "4f", 0.2441, 0.5367, 0.5964], ["F", "4f", 0.3203, 0.5018, 0.0267]], "relaxed_in": "r²SCAN", "starting_structure": "a guess, made by putting other elements into another crystal's structure, and relaxing or resizing it with learned potentials"}, "ground_state": {"method": "r²SCAN", "program": "dft", "energy_above_hull_meV_per_atom": 0, "magnetic_order": "none"}, "run_times": {"this_property": ["r²SCAN single point with electric field gradients (18 atoms, 150 k-points): 9 s on 16 vCPUs (Intel Xeon)."]}}